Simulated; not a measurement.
{"formula": "CuCrO2", "space_group": "R-3m", "property": "the electronic and static permittivities, Born charges and optical vibrations at Γ", "method": {"name": "the dielectric response, starting from the crystal as relaxed in PBEsol", "program": "our DFT code", "run_in": "PBEsol", "as_run": ["Our DFT code calculated the response to a field and the vibrations at Γ by perturbation theory in PBEsol, for the relaxed crystal, in its magnetic order and averaged over that order's domains."], "by_quantity": ["birefringence: PBEsol, of the electrons alone, at long wavelengths; in size", "refractive index: PBEsol, of the electrons alone, at long wavelengths"], "in_general": "Perturbation theory gives the electronic permittivity and, except in most magnets, the Born charges. Where it can't take the ground state's functional, another stands in. Harmonic vibrations give the ions' part. Against measurements, r²SCAN's electronic permittivity was typically 5% off (HSE06's 2%), at worst 31% high or 66% low, and the top frequency 3%. Across 120 crystals, r²SCAN's static permittivity was typically 4% off below 20, and 21% above. Our DFT code gives the electrons' response and force constants. A repeat uses VASP. Our own scripts take slopes where runs give only forces or Berry phases, impose symmetry and sum rules, find the modes, and apply Gonze and Lee's formulas.", "caveats": ["In our tests r²SCAN's ε∞ was 7% above measurement in GaAs, but 29% in Cu₂O, whose band edge has d states."]}, "notes": ["Our DFT code calculated the response to a field and the vibrations at Γ by perturbation theory in PBEsol, for the relaxed crystal, in its magnetic order and averaged over that order's domains."], "caution": "Some of these results are doubtful; see the notes after them.", "values": {"electronic_permittivity": 9.83, "static_permittivity": 12.6, "refractive_index": 3.135, "birefringence": 0.266, "lowest_optical_vibration_at_Γ_in_cm⁻¹": 140, "highest_vibration_at_Γ_without_the_longitudinal_shift_in_cm⁻¹": 688, "highest_vibration_at_Γ_with_the_longitudinal_shift_in_cm⁻¹": 728}, "structure": {"cell": {"a": 2.895, "c": 17.256}, "sites": [["Cu", "3a", 0, 0, 0], ["Cr", "3b", 0, 0, 0.5], ["O", "6c", 0, 0, 0.1063]], "relaxed_in": "PBEsol", "starting_structure": "a measured one from the Crystallography Open Database"}, "notes_on_the_results": {"notes": ["Electronic permittivity ε∞, with the ions held: 10.38 in the plane of a and b and 8.73 along c, with a mean of 9.83. Well below the gap and above the vibrations, the mean gives a refractive index of 3.135, and the birefringence is 0.266, with the lower index for a field along c. In PBEsol, whose gaps are usually too narrow, the least direct gap is only 1.45 eV, so the index and the figures that follow from it may be too large. In our tests r²SCAN's ε∞ was 7% above measurement in GaAs, but 29% in Cu₂O, whose band edge has d states.", "Born charges in e, as means over directions: Cu +0.91 (principal values +0.64, +0.64 and +1.44), Cr +2.95 (principal values +1.80, +3.52 and +3.52), O −1.93 (principal values −2.08, −2.08 and −1.62).", "Static permittivity, with the ions free and the cell held: 14.1 in the plane of a and b and 9.79 along c, with a mean of 12.6. Of the 2.81 that the ions add to the mean, 2.43 comes from the vibration at 505 cm⁻¹ (kinetic energy 67% O and 32% Cr) and 0.35 from that at 688 cm⁻¹ (78% O and 13% Cr). The polar vibrations' mean frequency, weighted by what each adds and taken over inverse squares, is 520 cm⁻¹. That leaves out those under 505 cm⁻¹, which together add only 0.03.", "Optical vibrations at Γ, without the longitudinal shift, in cm⁻¹: 140* (×2), 376*, 445 (×2), 505* (×2), 675, 688*. Those marked * are infrared-active. The lowest one's kinetic energy is 56% Cu, 32% Cr and 11% O, and the highest one's 78% O and 13% Cr. With the field that a long polar wave brings, the highest frequency in any direction is 728 cm⁻¹."], "on_the_method": {"caveats": ["In PBEsol, whose gaps are usually too narrow, the least direct gap is only 1.45 eV, so the index and the figures that follow from it may be too large."]}}, "run_times": {"this_calculation": ["Our DFT code, PBEsol DFPT Γ-point phonons, permittivity and Born charges with their ground state (16 atoms, 150 k-points, 480-point k-mesh for the field's response in a reduced basis, spin-polarised): 11 min on 16 vCPUs (AMD EPYC)."]}}